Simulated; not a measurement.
{"property": "formation energy and charge levels of a defect in a 2D semiconductor or insulator", "host": "monolayer MoSSe (Janus 2H)", "formula": "MoSSe", "defect": "an adatom of H on the Se face", "symbol": "H_ad", "series": ["Adatoms on the Se face, in monolayer MoSSe, with what is put in changing", "Monolayers with H as an adatom, with the host changing"], "method": "Plane-wave PAW DFT in our DFT code, on a free-standing monolayer that repeats only in its plane, with no symmetry and no vibrations. r²SCAN+rVV10 made 93 rough relaxations in a cell of 48 sites at one k-point, from different sites, remade bonds, random moves and net spins, and from the lowest neutral shapes among 120 relaxations in the learned potential PET-MAD and in another. r²SCAN+rVV10 relaxed the lowest few at each charge in the main cell of 108 sites at Γ, and HSE06, which has no dispersion here, relaxed the lowest few of those, and each charge's shape at the next. r²SCAN+rVV10 also tried HSE06's lowest. rev-vdW-DF2 relaxed only r²SCAN+rVV10's lowest, or failing that HSE06's. Each of these three functionals has its own lattice, which is held. Forces were brought under 0.025 eV/Å. The charges from −2 to +2 were tried. The screened hybrid is a single point on HSE06's structure. It is r²SCAN with a share of exact exchange that follows the sheet's calculated screening, from 6% at short range to 100% at long range. Spin–orbit coupling is only in the values that name it, which are single points with any moment along the normal. Each listed charge's lowest state in the main cell was tested by our DFT code's search for lower electronic states. A charged cell is corrected to a lone defect by our own form of the dielectric-slab correction (after Komsa and others, Phys. Rev. X 4, 031044), with r²SCAN+rVV10's static polarisabilities and the far atoms' potentials.", "lab_check_and_known_error": "This kind missed its lab check for levels, sites and ionisation energies, and passed it for the type of doping. The levels were measured by tunnelling in Mo and W dichalcogenides on substrates, while these sheets are free, and are themselves uncertain by 0.1 to 0.35 eV. With spin–orbit shifts added, HSE06's one-electron levels missed 21 measured depths by 0.30 eV on average (14% of the gap, against a mark of 10%), mostly by being shallower, and ordered 87% of clearly different pairs rightly. Its charge transition levels missed 12 by 0.29 eV (15%), the screened hybrid's by 0.27 (14%), and both ordered only 55% rightly. HSE06 had the measured type of doping in 24 of 26 cases, and the site, shape or spin in 10 of 14, some of them measured on thicker crystals, and two hosts' ionisation energies missed by 3% on average. Before doubtful measurements were set aside those were 25 of 29, 10 of 15 and, for three hosts, 6%. No formation energy was checked against a measurement. In r²SCAN+rVV10, and mostly in Mo and W dichalcogenides, a cell about twice as large moved formation energies and levels by 0.02 eV on average (under 1% of the mean energy or gap), though a shallow carrier's can move by 0.2. In that functional VASP repeated 49 formation energies to 0.02 eV on average (0.7% of their mean size), and 99 levels to under 0.01 eV (0.3% of the gap). In 59 cases from across this kind, a search with three times the starts found an HSE06 state that was over 0.1 eV lower (4% of a typical gap) at 10 of 195 charges, by up to 0.85 eV, though at none in a Mo or W dichalcogenide.", "definitions": "A defect counts as named while its guests stay near their sites and no other atom leaves its own by most of a bond. Other defects of the same atoms, such as swaps, weren't searched in full. Charge transition levels are thermodynamic, between the lowest shapes and spins found at each charge, and include the weakly screened energy of charging a sheet in vacuum. Of the band gaps, only the screened hybrid's and G₀W₀'s have that energy too, so a level just beyond another method's edge (a negative depth) can be inside a free sheet's gap. The screened hybrid's depths can be a few tenths of an eV too large, as its gap is mostly wider than G₀W₀'s and lacks spin–orbit coupling. A substrate or a dielectric would narrow the gap, and make donors and acceptors shallower. A carrier spreads over the cell if its mean weight on the outer half of the atoms is over 60% of that on all. A charge that is only such a carrier isn't counted, and a method that doesn't hold a charge has no value for its levels. A defect that is positive at mid-gap acts as a donor, and one that is negative as an acceptor, while a neutral one may still be a deep trap. There two charges are given where a level lies within 0.1 eV, and a neutral defect's spread carrier counts as given up. The screening length is 2π times the in-plane polarisability. One-electron levels are Kohn–Sham eigenvalues above that method's valence band, aligned by the far atoms with no charge correction. They're among the ten bands on either side of the last filled one, less those that spread over the cell. Without spin or spin–orbit coupling each holds two electrons. HSE06's solid reservoirs have r²SCAN+rVV10's cells, which are scaled to its own minimum unless they hold layers, chains or molecules. In a limit that is rich in one of the host's elements, the monolayer sets the other's, and no further compound is considered. A method in which the monolayer is unstable against its elements has no such limits. Heights count from the bent sheet, and nearest atoms are in Å from the defect's middle, with z along the normal. Moments are Hirshfeld's. A small v is a vacancy.", "notes": ["In HSE06 and r²SCAN+rVV10 neutral H_ad is metastable, since the same atoms are lower as another defect, which is described at the end. No barrier between them was calculated, and no other neutral value is of that form.", "At the charge +2, r²SCAN+rVV10 didn't hold a further hole at the defect.", "At the charge -2, r²SCAN+rVV10 didn't hold a further electron at the defect."], "host_values": {"vacuum": "Energies count from the mean of the two faces' vacuum levels. In HSE06 that of the S face, at positive z, lies 0.78 eV above the Se face's.", "lattice_constants_Å": {"HSE06": [3.215], "r²SCAN+rVV10": [3.237], "rev-vdW-DF2": [3.236]}, "bonds_in_HSE06_Å": {"Mo–S": [2.4], "Mo–Se": [2.5]}, "band_gap_eV": {"HSE06": 2.1, "screened hybrid": 2.59, "r²SCAN+rVV10": 1.67, "rev-vdW-DF2": 1.61, "r²SCAN+rVV10 with spin–orbit coupling": 1.6, "G₀W₀ from r²SCAN, on HSE06's structure": 2.33}, "valence_band_from_the_vacuum_eV": {"HSE06": -6.07, "screened hybrid": -6.33, "r²SCAN+rVV10": -5.88, "rev-vdW-DF2": -5.86, "r²SCAN+rVV10 with spin–orbit coupling": -5.82}, "static_screening_length_in_r²SCAN+rVV10_Å": 46.3, "formation_energy_eV_per_formula_unit": {"HSE06": -2.58, "r²SCAN+rVV10": -2.38, "rev-vdW-DF2": -2.23}}, "formation_energy_when_neutral_eV": {"caution": "Some of these results are doubtful; see the notes after them.", "from H₂ gas": {"HSE06": 1.8, "r²SCAN+rVV10": 1.77, "rev-vdW-DF2": 1.8}, "notes_on_the_results": {"caution": ["At the charge 0 the same atoms were 0.3 eV lower as another defect, in HSE06, which isn't counted."]}}, "energy_released_as_the_free_neutral_atom_joins_the_sheet_eV": {"HSE06": 0.46, "r²SCAN+rVV10": 0.56, "rev-vdW-DF2": 0.63}, "charge_with_the_Fermi_level_at_mid_gap": {"HSE06": "0", "screened hybrid": "0", "r²SCAN+rVV10": "0", "rev-vdW-DF2": "0"}, "charges_stable_within_the_gap": {"HSE06": [1, 0, -1], "screened hybrid": [1, 0, -1]}, "charge_transition_levels": [{"transition": "(+1/0)", "caution": "Some of these results are doubtful; see the notes after them.", "from_the_vacuum_eV": {"HSE06": -5.2, "screened hybrid": -5.23, "r²SCAN+rVV10": -5.23, "rev-vdW-DF2": -5.22, "r²SCAN+rVV10 with spin–orbit coupling": -5.23}, "above_the_valence_band_eV": {"HSE06": 0.87, "screened hybrid": 1.1, "r²SCAN+rVV10": 0.65, "rev-vdW-DF2": 0.64, "r²SCAN+rVV10 with spin–orbit coupling": 0.59}, "below_the_conduction_band_eV": {"HSE06": 1.24, "screened hybrid": 1.49, "r²SCAN+rVV10": 1.02, "rev-vdW-DF2": 0.97, "r²SCAN+rVV10 with spin–orbit coupling": 1.01}, "notes_on_the_results": {"caution": ["At the charge +1 the same atoms were 0.8 eV lower as another defect, in r²SCAN+rVV10's rough search, which isn't counted. At the charge 0 the same atoms were 0.3 eV lower as another defect, in HSE06, which isn't counted."]}}, {"transition": "(0/-1)", "caution": "Some of these results are doubtful; see the notes after them.", "from_the_vacuum_eV": {"HSE06": -4.25, "screened hybrid": -4.27, "r²SCAN+rVV10": -4.33, "rev-vdW-DF2": -4.52, "r²SCAN+rVV10 with spin–orbit coupling": -4.33}, "above_the_valence_band_eV": {"HSE06": 1.81, "screened hybrid": 2.06, "r²SCAN+rVV10": 1.55, "rev-vdW-DF2": 1.34, "r²SCAN+rVV10 with spin–orbit coupling": 1.49}, "below_the_conduction_band_eV": {"HSE06": 0.29, "screened hybrid": 0.53, "r²SCAN+rVV10": 0.12, "rev-vdW-DF2": 0.27, "r²SCAN+rVV10 with spin–orbit coupling": 0.11}, "notes_on_the_results": {"caution": ["At the charge 0 the same atoms were 0.3 eV lower as another defect, in HSE06, which isn't counted."]}}], "agreement_of_the_methods": "HSE06, r²SCAN+rVV10 and rev-vdW-DF2 agree on the sign of the formation energy from the elements, and span 0.03 eV, or 2% of the largest. HSE06, screened hybrid, r²SCAN+rVV10 and rev-vdW-DF2 agree on its charge at mid-gap. From the vacuum, the 4 functionals' (+1/0) levels span 0.03 eV, or 1% of HSE06's gap. From the vacuum, the 4 functionals' (0/-1) levels span 0.27 eV, or 13% of HSE06's gap.", "states": [{"charge": 1, "method": "HSE06", "net_spin_μB": 0, "structure": "One H lies 0.13 Å beyond the sheet's outer plane of atoms, bridging two atoms, with 1 Se at 1.72 Å and 1 Mo at 1.79 Å.", "Bader_charges_e": ["H -0.04"], "one_electron_levels_in_the_gap_eV": {"HSE06": ["1.97: empty, 77% on Mo, 11% on Se, 10% on S"], "r²SCAN+rVV10 with spin–orbit coupling": ["1.46 (×2): empty"]}, "charge_correction_eV": 0.74, "nearest_atoms": ["H 0.00 0.00 -1.77", "Se 1.49 -0.86 -1.71", "Mo -0.26 0.15 -0.01", "Se -0.27 2.10 -1.65", "Se -1.96 -0.82 -1.65", "Mo 2.96 0.16 0.04", "Mo 1.34 -2.65 0.04", "Se 2.97 2.03 -1.64", "Se -0.27 -3.59 -1.64", "S 1.34 -0.77 1.53", "Mo 1.35 2.94 0.05", "Mo -1.88 -2.64 0.05", "S -0.27 1.99 1.54", "S -1.86 -0.77 1.54"], "next_states_found": [{"higher_by_eV": {"HSE06": 0.01}, "net_spin_μB": 0, "structure": "One H lies 1.34 Å beyond the sheet's outer plane of atoms, in line with a site of Se along the normal, with 1 Se at 1.47 Å."}]}, {"charge": 0, "method": "HSE06", "net_spin_μB": 1, "structure": "One H lies 1.16 Å beyond the sheet's outer plane of atoms, leaning from its nearest atom, with 1 Se at 1.53 Å.", "largest_moments_μB": ["Mo 0.72", "H 0.09", "Se 0.08"], "Bader_charges_e": ["H -0.07"], "one_electron_levels_in_the_gap_eV": {"HSE06": ["0.33: up, filled, 56% on Mo, 20% on Se, 15% on S, 9% on H", "1.78: down, empty, 56% on Mo, 21% on Se, 13% on S, 10% on H"], "r²SCAN+rVV10 with spin–orbit coupling": ["0.39: filled", "1.27: empty"]}, "nearest_atoms": ["H 0.00 0.00 -2.79", "Se -1.01 0.58 -1.81", "Se 0.54 -2.19 -1.63", "Se 2.17 0.63 -1.63", "Mo -1.08 -1.23 0.01", "Mo 0.53 1.55 0.01", "Se -2.71 -2.17 -1.64", "Se 0.52 3.44 -1.64", "Mo 2.14 -1.23 0.05"], "next_states_found": [{"higher_by_eV": {"HSE06": 0.31}, "net_spin_μB": 1, "structure": "One H lies 0.31 Å beyond the sheet's outer plane of atoms, leaning from its nearest atom, with 1 Se at 1.50 Å. Of the host's atoms, these have drawn apart: Mo–Se from 2.50 to 3.07 Å."}]}, {"charge": -1, "method": "HSE06", "net_spin_μB": 0, "structure": "One H lies 1.17 Å beyond the sheet's outer plane of atoms, leaning from its nearest atom, with 1 Se at 1.59 Å.", "Bader_charges_e": ["H -0.17"], "one_electron_levels_in_the_gap_eV": {"HSE06": ["1.08: filled, 57% on Mo, 19% on Se, 13% on S, 10% on H"], "r²SCAN+rVV10 with spin–orbit coupling": ["1.01 (×2): filled"]}, "charge_correction_eV": 0.74, "nearest_atoms": ["H 0.00 0.00 -2.81", "Se -1.09 0.63 -1.84", "Se 0.44 -2.12 -1.65", "Se 2.06 0.68 -1.65", "Mo -1.17 -1.14 -0.01", "Mo 0.41 1.59 -0.01", "Mo 2.03 -1.17 0.04", "Se -2.82 -2.10 -1.63", "Se 0.40 3.49 -1.63"]}], "lowest_neutral_shapes_of_the_search": [{"method": "r²SCAN+rVV10, roughly, in the small cell", "above_the_lowest_eV": 0.0, "net_spin_μB": 1, "structure": "One H lies 1.16 Å beyond the sheet's outer plane of atoms, leaning from its nearest atom, with 1 Se at 1.54 Å."}, {"method": "r²SCAN+rVV10, roughly, in the small cell", "above_the_lowest_eV": 0.32, "net_spin_μB": 1, "structure": "One H lies 0.20 Å beyond the sheet's outer plane of atoms, with 1 Se at 1.52 Å and 1 Mo at 2.12 Å. Of the host's atoms, these have drawn apart: Mo–Se from 2.52 to 3.08 Å."}, {"method": "r²SCAN+rVV10, roughly, in the small cell", "above_the_lowest_eV": 0.57, "net_spin_μB": 1, "structure": "One H lies 0.09 Å beyond the sheet's outer plane of atoms, in line with a site of Mo along the normal, with 1 Mo at 1.75 Å and 1 Se at 1.77 Å."}], "the_same_neutral_atoms_as_another_defect": {"lower_by_eV": {"HSE06": 0.27, "r²SCAN+rVV10": 0.29}, "method": "HSE06", "net_spin_μB": 1, "structure": "One H lies 0.06 Å from the sheet's middle plane, bridging two atoms, with 3 Mo at 1.83 (×2) and 2.13 Å."}, "run_times": ["r²SCAN+rVV10 single point in our DFT code (48 atoms): 18 s on 4 vCPUs (AMD EPYC).", "r²SCAN+rVV10 rough relaxations of the search, up to eight in turn, in our DFT code, 16 runs (49 atoms): 49 to 5,143 s each on 4 vCPUs (AMD EPYC, Intel Xeon).", "relaxations with a learned potential, and not DFT (49 atoms): 9 s on one shared H100.", "relaxations with the learned potential PET-MAD, and not DFT (49 atoms): 62 s on 16 vCPUs (Intel Xeon).", "r²SCAN+rVV10 single point in our DFT code, 5 runs (108 to 109 atoms): 34 to 84 s each on 16 vCPUs (AMD EPYC, Intel Xeon).", "r²SCAN+rVV10 relaxation in our DFT code, 12 runs (109 atoms): 55 to 488 s each on 16 vCPUs (AMD EPYC, Intel Xeon).", "HSE06 single point in our DFT code (108 atoms): 14 s on one H200.", "HSE06 relaxation in our DFT code, 4 runs (109 atoms): 170 to 1,145 s each on 16 vCPUs (AMD EPYC, Intel Xeon).", "r²SCAN+rVV10 search for a lower electronic state in our DFT code, 4 runs (109 atoms): 196 to 621 s each on 16 vCPUs (AMD EPYC, Intel Xeon).", "HSE06 search for a lower electronic state in our DFT code, 4 runs (109 atoms): 41 to 60 s each on one H200.", "HSE06 relaxation in our DFT code, 2 runs (109 atoms): 17 to 36 s each on one H200.", "HSE06 search for a lower electronic state in our DFT code (109 atoms): 2,576 s on 32 vCPUs (AMD EPYC 9755).", "screened hybrid single point in our DFT code (108 atoms): 28 s on one H200.", "screened hybrid single point with a search for a lower electronic state in our DFT code, 3 runs (109 atoms): 41 to 101 s each on one H200.", "rev-vdW-DF2 single point in our DFT code (108 atoms): 40 s on 16 vCPUs (AMD EPYC).", "rev-vdW-DF2 relaxation with a search for a lower electronic state in our DFT code, 3 runs (109 atoms): 89 to 413 s each on 16 vCPUs (AMD EPYC, Intel Xeon).", "r²SCAN+rVV10 spin–orbit single point in our DFT code (108 atoms): 14 s on one H200.", "r²SCAN+rVV10 spin–orbit single point with a search for a lower electronic state in our DFT code, 3 runs (109 atoms): 19 to 34 s each on one H200."]}